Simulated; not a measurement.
{"formula": "BaNb2O6", "space_group": "Pbam", "property": "surface energy and band edges", "of": {"face": "(0 1 0)", "termination": "half a plane of Ba, with O at 0.42 Å beneath it as cut"}, "method": {"name": "r²SCAN on a slab, with HSE06 for the band edges that are marked so", "program": "dft", "known_error": "In our tests on ten faces, ionisation energies were on average 0.4 eV off in HSE06 and 0.8 in r²SCAN, and up to 1.1 and 1.7 too low (MgO), and seven faces' affinities 0.3 and 0.4 eV off on average, and up to 0.9 and 1.2; the surface energy is untested."}, "notes": ["The cut leaves half of one plane on each side, and a face that ends in a whole plane can have very different values.", "The cut breaks 20.9 Ba–O (2.73 to 2.96 Å) and 8.4 Nb–O (2.21 Å) bonds per nm², for the two new faces together.", "The slab is bare and stoichiometric. A learned potential (PET-OMat) chose its cut and starting positions, from which r²SCAN relaxed it, with its middle held. A reconstruction may have been missed.", "The remaining notes are on the crystal's structure and ground state.", "A measured crystal that otherwise matches it is reported with a distortion to a lower symmetry, which the calculated one lacks.", "In a wide-gap oxide of Ti, V, Nb, Ta, Mo or W, the gap in r²SCAN is typically 0 to 15% below the measured edge of absorption, by our tests."], "caution": "Some of these results are doubtful; see the notes after them.", "values": {"surface_energy_J_per_m2": 0.78, "ionisation_energy_eV": 5.82, "electron_affinity_eV": 2.74, "ionisation_energy_hse06_eV": 6.56, "electron_affinity_hse06_eV": 2.48, "gap_at_face_eV": 3.09, "tensile_surface_stress_averaged_over_directions_N_per_m": -0.8, "outer_atoms_move_out_from_slab_middle_A": {"Ba": -0.63}}, "structure": {"cell": {"a": 6.13, "b": 10.47, "c": 3.897}, "sites": [["Ba", "2a", 0, 0, 0], ["Nb", "4h", 0.0447, 0.3483, 0.5], ["O", "4g", 0.0925, 0.3483, 0], ["O", "4h", 0.1136, 0.8048, 0.5], ["O", "4h", 0.1955, 0.5397, 0.5]], "relaxed_in": "r²SCAN", "starting_structure": "a measured one from the Crystallography Open Database", "slab": {"atoms": 72, "thickness_A": 20.9, "surface_cell": {"a": 7.26, "b": 7.26, "gamma": 64.9}}}, "ground_state": {"method": "r²SCAN", "program": "dft", "energy_above_hull_meV_per_atom": 0, "magnetic_order": "none"}, "notes_on_the_results": {"notes": ["The surface stress isn't converged with thickness: a thinner slab gives -1.2 N/m.", "The remaining notes are on the crystal's structure and ground state.", "The crystal's relaxation began in space group P2_1/c with 18 atoms in the primitive cell, and ended within 0.03 Å of the higher symmetry of space group Pbam."]}, "run_times": {"this_property": ["The learned potential PET-OMat, first guess at the structure, which DFT may not use (18 atoms): 8 s on 4 vCPUs (Intel Xeon).", "The learned potential PET-OMat, screening and relaxations of candidate slabs, 4 runs: from 69 s (at most 128 atoms, 1 face) to 11 min (at most 128 atoms, 13 faces) on 16 vCPUs (AMD EPYC), summing to 21 min.", "r²SCAN relaxation in a fixed cell, 6 runs (cell with vacuum): from 81 s (36 atoms, 10 k-points, 9 steps) to 14 min (180 atoms, 3 k-points, 9 steps) on 16 vCPUs, summing to 31 min.", "r²SCAN single point, 8 runs: from 8 s (36 atoms, 42 k-points) to 3.9 min (180 atoms, 6 k-points, cell with vacuum) on 16 vCPUs (AMD EPYC), summing to 7.2 min.", "r²SCAN single point, 4 runs: from 7 s (18 atoms, 48 k-points) to 26 s (36 atoms, 8 k-points, cell with vacuum) on 4 vCPUs (AMD EPYC), summing to 56 s.", "r²SCAN single point with band energies, 3 runs (cell with vacuum): from 61 s (72 atoms, 9 k-points, bands at 20 k-points) to 23 min (180 atoms, 6 k-points, bands at 17 k-points) on 16 vCPUs, summing to 30 min.", "r²SCAN single point with band energies, 2 runs (18 atoms, 30 k-points, bands at 1 k-point): 5 s each on 4 vCPUs (AMD EPYC).", "HSE06 single point with band energies (18 atoms, 30 k-points, bands at 3 k-points): 65 s on 16 vCPUs (Intel Xeon).", "HSE06 single point, 2 runs (36 atoms, cell with vacuum): 4.5 min (8 k-points) and 7.6 min (4 k-points) on 16 vCPUs.", "HSE06 single point (108 atoms, 2 k-points, cell with vacuum): 23 min on 32 vCPUs (AMD EPYC).", "Together these used 39 vCPU-hours.", "These runs were for 3 cuts of its faces together."]}}